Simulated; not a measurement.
{"material": "amorphous La₂Si₂O₇ on monolayer WSe₂", "family": "amorphous insulators on monolayer channels", "design": {"channel": "WSe2", "host": "Si", "guest": "La", "share": 0.5, "nitrogen": 0}, "what": "one periodic stack of amorphous La₂Si₂O₇ and monolayer WSe₂, with two interfaces", "formula": "La22W12H8O81Se24Si22", "method": "A stack is periodic, with one perfect trigonal prismatic sheet of 12 formula units between the two faces of a film of the insulator. The film was melted and quenched alone by the learned potential PET-MAD, with every mass set to 25 u, and four hydrogens on each face, which extra anions balance (two H₂O in an oxide). Restraints kept it within 21 Å, the anions apart, and each hydrogen on an anion near its face. That potential, with D3's dispersion, laid the sheet on the film and set the stack's height. Then r²SCAN+rVV10 relaxed its atoms for up to about eight steps at Γ, and r²SCAN at one other k-point lined up the sheet and the film's middle by the potentials at their atoms. The insulator's edges are medians over 6 cells of the glass alone, which PET-MAD quenched and r²SCAN relaxed. They are from PBE0 with 1/ε∞ of exact exchange, in one snapshot of PET-MAD's zero-point and 300 K vibrations. The sheet is cut from the 2H crystal, as r²SCAN+rVV10 relaxes that. Its edges are the free sheet's in HSE06, each moved as spin–orbit coupling moves r²SCAN's. The code is our DFT code, but for the crystal, the spin–orbit shifts and the glass's ε∞, which are VASP's.", "check_against_measurements": {"summary": "This method failed its check, against 20 barriers for holes by photoemission on MoS₂ and WS₂ of one or more layers. A change of insulator was 1.31 eV off (root mean square), where 0.5 was allowed and predicting no change gives 1.28. The values were 1.0 eV off, and the worst, one each of TiO₂ and ZnO, 2.5 eV. Three changes of channel on silica were 0.95 eV off, against 0.57. Six conduction edges by internal photoemission were from 0.4 eV too low to 1.4 eV too high. These figures are from before hydrogen was tethered to the anions in the melt. The channel's gap, which the barrier for electrons subtracts, is unchecked, as are the density, the permittivity and the bonds.", "properties": {}}, "caveats": ["The barriers rest on the dipoles of the film's faces, which the potential and the assumed amount of hydrogen set, and the standard errors leave that out. The potential feels no long-range field, and nothing keeps a film unpolarised. So a stack's barriers are for the film's middle, between faces whose own can differ by 2 eV. An insulator that is grown on a sheet may meet it quite differently, and its screening of the sheet's gap isn't included.", "A stack has a gap if r²SCAN gives it over 0.3 eV at its one k-point. The others are averaged in, and the mean is unsound if they are the majority.", "By our own rule, a cell is partly crystallised if its cations' strongest Bragg peak is over half a perfect crystal's. Glassy ones have 0.15 to 0.4 of it, and some lie between.", "The hybrid's gaps of these glasses can miss those of real films by about 2 eV either way. Silica's is 9.9 eV against a measured 8.9 (Afanas'ev and Stesmans, 2000).", "The quick quench leaves defects in some films, such as molecules of water, or silicon with under four anions."], "against_photoemission": "This very pair wasn't compared. In the check's SiO₂ on multilayer WSe₂, the insulator's conduction edge over the channel's valence edge is 0.41 eV below one group's measured value. This design may miss by another amount.", "this_stack": {"electron_barrier_ev": 2.706, "hole_barrier_ev": 2.28, "r2scan_gap_at_one_k_point_ev": 2.257}, "mean_of_all_stacks": {"electron_barrier_ev": 2.345, "hole_barrier_ev": 2.643, "percent_with_a_gap": 100.0}, "partly_crystallised": false, "strongest_bragg_peak_of_the_cations": 0.182, "closest_pair_across_without_hydrogen": {"atoms": "Se–O", "angstrom": 2.84}, "hydrogens_on_no_anion": 0, "oxygens_with_two_or_more_hydrogens": 1, "silicons_with_under_four_anions": 0, "quench_ps": 14.4, "structure_from_learned_potential": {"lattice_angstrom": [[11.424, 0.0, 0.0], [-5.712, 9.894, 0.0], [0.0, 0.0, 25.493]], "sites_fractional": [["W", 0.1501, 0.6509, 0.0605], ["Se", 0.8141, 0.3158, 0.9966], ["Se", 0.8165, 0.3193, 0.1276], ["W", 0.3164, 0.9849, 0.063], ["Se", 0.9816, 0.6511, 0.9961], ["Se", 0.9834, 0.6511, 0.124], ["W", 0.1491, 0.1517, 0.0632], ["Se", 0.8122, 0.8172, 0.9985], ["Se", 0.8165, 0.8178, 0.1278], ["W", 0.3148, 0.4831, 0.0633], ["Se", 0.9814, 0.1494, 0.9975], ["Se", 0.9824, 0.1522, 0.1283], ["W", 0.4816, 0.8173, 0.0635], ["Se", 0.1491, 0.4822, 0.9966], ["Se", 0.1473, 0.4842, 0.1266], ["W", 0.4814, 0.3178, 0.0636], ["Se", 0.1516, 0.987, 0.9981], ["Se", 0.1474, 0.9829, 0.1278], ["W", 0.6474, 0.6499, 0.0636], ["Se", 0.3154, 0.3174, 0.9979], ["Se", 0.3146, 0.3176, 0.1293], ["W", 0.8153, 0.985, 0.0636], ["Se", 0.481, 0.6496, 0.9992], ["Se", 0.4813, 0.6508, 0.1292], ["W", 0.649, 0.1518, 0.0632], ["Se", 0.3184, 0.8197, 0.9969], ["Se", 0.3128, 0.8157, 0.1274], ["W", 0.8142, 0.4829, 0.0614], ["Se", 0.483, 0.1521, 0.998], ["Se", 0.4818, 0.151, 0.1289], ["W", 0.9825, 0.8191, 0.0617], ["Se", 0.6466, 0.4838, 0.9975], ["Se", 0.6506, 0.4846, 0.128], ["W", 0.9809, 0.3168, 0.062], ["Se", 0.6485, 0.9841, 0.9985], ["Se", 0.6482, 0.9845, 0.1286], ["La", 0.1815, 0.3019, 0.3003], ["Si", 0.9865, 0.2451, 0.8066], ["O", 0.783, 0.9619, 0.722], ["Si", 0.6139, 0.322, 0.7585], ["O", 0.5658, 0.994, 0.7926], ["La", 0.1303, 0.9994, 0.3989], ["O", 0.5304, 0.0799, 0.3591], ["O", 0.8475, 0.5168, 0.6679], ["O", 0.3322, 0.9577, 0.8575], ["O", 0.2175, 0.1095, 0.3209], ["Si", 0.2104, 0.9051, 0.6922], ["O", 0.7173, 0.1191, 0.5179], ["O", 0.3243, 0.8018, 0.5919], ["La", 0.7958, 0.2025, 0.351], ["Si", 0.4883, 0.1093, 0.4159], ["O", 0.7578, 0.0476, 0.4242], ["O", 0.0533, 0.404, 0.8263], ["O", 0.5213, 0.5934, 0.3563], ["O", 0.1466, 0.6726, 0.8193], ["O", 0.984, 0.2951, 0.4124], ["O", 0.6599, 0.622, 0.2697], ["O", 0.203, 0.6761, 0.3249], ["O", 0.7035, 0.096, 0.8789], ["O", 0.2699, 0.5428, 0.2612], ["O", 0.2665, 0.1666, 0.6128], ["O", 0.4426, 0.7837, 0.3952], ["O", 0.7539, 0.4685, 0.7669], ["O", 0.6386, 0.2631, 0.7037], ["Si", 0.7941, 0.5641, 0.3698], ["O", 0.023, 0.7989, 0.4562], ["O", 0.8692, 0.8727, 0.2735], ["O", 0.8752, 0.5001, 0.3976], ["Si", 0.0621, 0.8207, 0.5181], ["O", 0.777, 0.9261, 0.5073], ["La", 0.409, 0.775, 0.8156], ["O", 0.4106, 0.9699, 0.4507], ["Si", 0.7314, 0.8129, 0.7514], ["Si", 0.5713, 0.5437, 0.5621], ["O", 0.6151, 0.2322, 0.81], ["Si", 0.1184, 0.5369, 0.7884], ["O", 0.2629, 0.5682, 0.7628], ["O", 0.5646, 0.2275, 0.5397], ["La", 0.4451, 0.7712, 0.3063], ["O", 0.429, 0.9498, 0.2607], ["O", 0.83, 0.8392, 0.8003], ["O", 0.7043, 0.5315, 0.5782], ["O", 0.4298, 0.3777, 0.2902], ["O", 0.9708, 0.8778, 0.8904], ["O", 0.9843, 0.4202, 0.6043], ["La", 0.3877, 0.4035, 0.4282], ["Si", 0.6821, 0.1353, 0.8216], ["O", 0.0694, 0.5953, 0.2333], ["O", 0.6899, 0.9078, 0.3285], ["La", 0.246, 0.1849, 0.7259], ["O", 0.1851, 0.9727, 0.5278], ["O", 0.6474, 0.4508, 0.343], ["O", 0.8915, 0.6853, 0.2217], ["Si", 0.8256, 0.7148, 0.272], ["O", 0.2423, 0.7031, 0.4648], ["O", 0.1031, 0.8879, 0.6474], ["O", 0.1798, 0.9545, 0.7491], ["O", 0.0008, 0.4949, 0.7413], ["La", 0.6011, 0.8771, 0.574], ["O", 0.5471, 0.7756, 0.8811], ["La", 0.0396, 0.0558, 0.5715], ["O", 0.1612, 0.1989, 0.4411], ["Si", 0.318, 0.7427, 0.6501], ["La", 0.8023, 0.9526, 0.8793], ["Si", 0.8868, 0.5421, 0.729], ["O", 0.0807, 0.2506, 0.7574], ["O", 0.9328, 0.8172, 0.5498], ["O", 0.7494, 0.6371, 0.4135], ["O", 0.7163, 0.7094, 0.7046], ["Si", 0.2969, 0.32, 0.6082], ["O", 0.5767, 0.5675, 0.4988], ["Si", 0.6812, 0.238, 0.5018], ["Si", 0.3954, 0.8159, 0.4513], ["O", 0.5016, 0.8126, 0.4921], ["O", 0.4724, 0.3224, 0.7561], ["O", 0.8368, 0.1689, 0.6645], ["O", 0.3953, 0.1787, 0.4085], ["O", 0.683, 0.2464, 0.2794], ["O", 0.3139, 0.3742, 0.6693], ["O", 0.1841, 0.4248, 0.4774], ["Si", 0.8518, 0.961, 0.3208], ["O", 0.0343, 0.1149, 0.6682], ["O", 0.8223, 0.943, 0.6211], ["O", 0.4728, 0.8029, 0.6715], ["O", 0.2611, 0.5823, 0.6429], ["O", 0.5829, 0.0561, 0.6121], ["La", 0.7585, 0.328, 0.6134], ["La", 0.44, 0.1634, 0.2976], ["O", 0.0453, 0.6781, 0.5394], ["Si", 0.5579, 0.5117, 0.3134], ["La", 0.0363, 0.8114, 0.8138], ["O", 0.0327, 0.4157, 0.31], ["O", 0.9037, 0.9276, 0.3755], ["O", 0.9542, 0.7018, 0.7371], ["La", 0.8159, 0.5804, 0.491], ["O", 0.6359, 0.2201, 0.4407], ["O", 0.9323, 0.1217, 0.3084], ["O", 0.1659, 0.3192, 0.5852], ["La", 0.3785, 0.0449, 0.5832], ["La", 0.4729, 0.5998, 0.6947], ["O", 0.8808, 0.6722, 0.3235], ["O", 0.2304, 0.7715, 0.6941], ["O", 0.9804, 0.1432, 0.8508], ["La", 0.6699, 0.7996, 0.4203], ["Si", 0.8059, 0.0685, 0.4837], ["O", 0.573, 0.7515, 0.7681], ["La", 0.1122, 0.5358, 0.3999], ["La", 0.8677, 0.7236, 0.6379], ["La", 0.5942, 0.0431, 0.7006], ["O", 0.2517, 0.4202, 0.374], ["Si", 0.1415, 0.5552, 0.2808], ["La", 0.1606, 0.5575, 0.5505], ["O", 0.8265, 0.1975, 0.7883], ["O", 0.3621, 0.0299, 0.6788], ["O", 0.9657, 0.1733, 0.4998], ["La", 0.0758, 0.3651, 0.6728], ["Si", 0.0762, 0.275, 0.4553], ["O", 0.8155, 0.3802, 0.5129], ["O", 0.4317, 0.402, 0.5735], ["O", 0.5677, 0.6553, 0.6008], ["Si", 0.8715, 0.0476, 0.6706], ["H", 0.0927, 0.577, 0.1991], ["H", 0.9563, 0.6551, 0.2292], ["H", 0.4844, 0.9801, 0.2295], ["H", 0.7399, 0.3164, 0.255], ["H", 0.3497, 0.9718, 0.8948], ["H", 0.0249, 0.9029, 0.9219], ["H", 0.5163, 0.7228, 0.913], ["H", 0.4036, 0.0396, 0.8414]]}, "structure_after_r2scan": {"lattice_angstrom": [[11.424, 0.0, 0.0], [-5.712, 9.894, 0.0], [0.0, 0.0, 25.493]], "sites_fractional": [["W", 0.1413, 0.6166, 0.0597], ["Se", 0.8067, 0.283, 0.9947], ["Se", 0.8079, 0.2851, 0.1269], ["W", 0.3081, 0.9503, 0.0616], ["Se", 0.9735, 0.617, 0.9943], ["Se", 0.9737, 0.6164, 0.1234], ["W", 0.1414, 0.1169, 0.0617], ["Se", 0.805, 0.7828, 0.9953], ["Se", 0.807, 0.7841, 0.1263], ["W", 0.3062, 0.4493, 0.0615], ["Se", 0.9745, 0.1174, 0.9962], ["Se", 0.9733, 0.1173, 0.1266], ["W", 0.4747, 0.7835, 0.0612], ["Se", 0.1406, 0.4492, 0.9949], ["Se", 0.1395, 0.4504, 0.1265], ["W", 0.4735, 0.2843, 0.0615], ["Se", 0.1435, 0.9514, 0.9968], ["Se", 0.1394, 0.9485, 0.1271], ["W", 0.6399, 0.6166, 0.0613], ["Se", 0.3068, 0.2832, 0.9959], ["Se", 0.3069, 0.2836, 0.1275], ["W", 0.8061, 0.9499, 0.0612], ["Se", 0.4725, 0.6155, 0.9961], ["Se", 0.4737, 0.6166, 0.1272], ["W", 0.642, 0.1182, 0.0614], ["Se", 0.3093, 0.7849, 0.9952], ["Se", 0.3074, 0.7826, 0.1263], ["W", 0.8061, 0.4489, 0.0601], ["Se", 0.4746, 0.1177, 0.996], ["Se", 0.4747, 0.1179, 0.127], ["W", 0.9731, 0.7842, 0.0603], ["Se", 0.639, 0.4498, 0.9953], ["Se", 0.6416, 0.4507, 0.1268], ["W", 0.9732, 0.2846, 0.0609], ["Se", 0.6401, 0.9515, 0.9959], ["Se", 0.6407, 0.9504, 0.1271], ["La", 0.1795, 0.3128, 0.3044], ["Si", 0.0044, 0.2752, 0.8082], ["O", 0.7888, 0.9736, 0.7265], ["Si", 0.6206, 0.3393, 0.7566], ["O", 0.5919, 0.0071, 0.7927], ["La", 0.1375, 0.0163, 0.4053], ["O", 0.5295, 0.0268, 0.3606], ["O", 0.8573, 0.5284, 0.6685], ["O", 0.3561, 0.9975, 0.8535], ["O", 0.2153, 0.1283, 0.3271], ["Si", 0.2063, 0.9249, 0.6916], ["O", 0.7191, 0.1205, 0.5178], ["O", 0.3149, 0.8171, 0.5945], ["La", 0.7892, 0.1832, 0.3509], ["Si", 0.4909, 0.0679, 0.4157], ["O", 0.7628, 0.0411, 0.4254], ["O", 0.0705, 0.4333, 0.8286], ["O", 0.5229, 0.597, 0.3535], ["O", 0.1585, 0.6993, 0.8213], ["O", 0.9857, 0.2875, 0.4087], ["O", 0.6518, 0.6156, 0.2651], ["O", 0.2046, 0.6891, 0.3306], ["O", 0.7126, 0.1189, 0.8797], ["O", 0.2935, 0.5829, 0.2631], ["O", 0.2753, 0.1875, 0.6063], ["O", 0.4583, 0.7556, 0.4095], ["O", 0.7655, 0.478, 0.7676], ["O", 0.6371, 0.2819, 0.7001], ["Si", 0.7752, 0.5421, 0.3656], ["O", 0.9972, 0.804, 0.4574], ["O", 0.8679, 0.8638, 0.2702], ["O", 0.8537, 0.4732, 0.3913], ["Si", 0.0492, 0.8256, 0.518], ["O", 0.7687, 0.9226, 0.5101], ["La", 0.4246, 0.7985, 0.8231], ["O", 0.4359, 0.952, 0.4611], ["Si", 0.7319, 0.8238, 0.7552], ["Si", 0.5779, 0.5606, 0.5629], ["O", 0.6155, 0.2363, 0.8046], ["Si", 0.1343, 0.565, 0.79], ["O", 0.2822, 0.6009, 0.7669], ["O", 0.5633, 0.2292, 0.5336], ["La", 0.4506, 0.7918, 0.3166], ["O", 0.4096, 0.959, 0.2655], ["O", 0.8306, 0.8493, 0.8044], ["O", 0.6977, 0.5267, 0.5792], ["O", 0.4157, 0.3792, 0.2859], ["O", 0.9935, 0.9176, 0.8908], ["O", 0.98, 0.4274, 0.6019], ["La", 0.3888, 0.4688, 0.4338], ["Si", 0.6963, 0.1537, 0.8207], ["O", 0.0882, 0.6233, 0.2338], ["O", 0.6989, 0.9097, 0.3283], ["La", 0.2571, 0.2092, 0.7263], ["O", 0.1773, 0.9773, 0.5245], ["O", 0.6281, 0.4371, 0.3375], ["O", 0.882, 0.6694, 0.219], ["Si", 0.8171, 0.7035, 0.269], ["O", 0.231, 0.6994, 0.4617], ["O", 0.0971, 0.9069, 0.6474], ["O", 0.1779, 0.9758, 0.7487], ["O", 0.0175, 0.5188, 0.7424], ["La", 0.6015, 0.8851, 0.5778], ["O", 0.5673, 0.7907, 0.8867], ["La", 0.0417, 0.063, 0.5765], ["O", 0.1834, 0.2281, 0.4419], ["Si", 0.3129, 0.7583, 0.6523], ["La", 0.8181, 0.98, 0.8788], ["Si", 0.8976, 0.5577, 0.7293], ["O", 0.0983, 0.2817, 0.7588], ["O", 0.9287, 0.8245, 0.5544], ["O", 0.7343, 0.613, 0.4116], ["O", 0.7132, 0.7176, 0.7091], ["Si", 0.2991, 0.3394, 0.6046], ["O", 0.6007, 0.5996, 0.5007], ["Si", 0.6802, 0.2348, 0.4971], ["Si", 0.3931, 0.7892, 0.4605], ["O", 0.4584, 0.7581, 0.5109], ["O", 0.482, 0.3452, 0.7577], ["O", 0.8318, 0.1772, 0.6679], ["O", 0.3835, 0.1157, 0.4022], ["O", 0.6737, 0.2417, 0.287], ["O", 0.3247, 0.3922, 0.6661], ["O", 0.1696, 0.4328, 0.4785], ["Si", 0.8586, 0.9577, 0.3172], ["O", 0.036, 0.1323, 0.6713], ["O", 0.8235, 0.9539, 0.6251], ["O", 0.4696, 0.8193, 0.6727], ["O", 0.2566, 0.5975, 0.6461], ["O", 0.5817, 0.0706, 0.6126], ["La", 0.7558, 0.3379, 0.6106], ["La", 0.4325, 0.1636, 0.3074], ["O", 0.039, 0.6835, 0.5359], ["Si", 0.5467, 0.5095, 0.3092], ["La", 0.0405, 0.8281, 0.8142], ["O", 0.0439, 0.4331, 0.3055], ["O", 0.9116, 0.9242, 0.3718], ["O", 0.9568, 0.7166, 0.7379], ["La", 0.8099, 0.5762, 0.4903], ["O", 0.6339, 0.2007, 0.4358], ["O", 0.9361, 0.1185, 0.3046], ["O", 0.1609, 0.3316, 0.5863], ["La", 0.377, 0.0545, 0.5796], ["La", 0.4687, 0.6162, 0.6988], ["O", 0.8645, 0.6543, 0.3209], ["O", 0.2274, 0.7922, 0.6955], ["O", 0.9973, 0.173, 0.8527], ["La", 0.6987, 0.8024, 0.4199], ["Si", 0.8067, 0.0661, 0.4854], ["O", 0.5741, 0.7627, 0.7725], ["La", 0.0908, 0.5322, 0.3985], ["La", 0.8575, 0.7295, 0.6402], ["La", 0.5865, 0.0594, 0.7008], ["O", 0.25, 0.4523, 0.3747], ["Si", 0.1572, 0.5796, 0.282], ["La", 0.1635, 0.5735, 0.5507], ["O", 0.8443, 0.2262, 0.7903], ["O", 0.3576, 0.0502, 0.6774], ["O", 0.9691, 0.1683, 0.4984], ["La", 0.0706, 0.3749, 0.671], ["Si", 0.0776, 0.2801, 0.4553], ["O", 0.8142, 0.3785, 0.506], ["O", 0.4237, 0.4306, 0.5652], ["O", 0.5848, 0.6691, 0.6063], ["Si", 0.8716, 0.0593, 0.6745], ["H", 0.1482, 0.6597, 0.204], ["H", 0.9548, 0.6506, 0.228], ["H", 0.4082, 0.9541, 0.2277], ["H", 0.7269, 0.3294, 0.2711], ["H", 0.3768, 0.0225, 0.8902], ["H", 0.069, 0.9793, 0.912], ["H", 0.5607, 0.7046, 0.894], ["H", 0.4227, 0.0784, 0.8349]]}, "definitions": "The barrier for holes is the channel's valence edge less the insulator's, and that for electrons is the insulator's conduction edge less the channel's. By our own rule, the glass's valence edge passes over one filled level for every 20 anions, which in oxides usually puts it 0.2 to 0.7 eV under the highest, and with nitrogen can put it further. Its conduction edge passes over up to as many empty levels that are spread over fewer than ten atoms.", "run_times": ["r²SCAN and HSE06 on the channel in our DFT code, 2 runs (3 to 12 atoms): 24 to 45 s each on 16 vCPUs (AMD EPYC, Intel Xeon).", "melt, quench and vibrations of the glass with PET-MAD, 6 runs (99 atoms): 2,179 to 2,580 s each on 4 vCPUs (AMD EPYC).", "r²SCAN relaxation of the glass in our DFT code, 6 runs (99 atoms): 121 to 336 s each on 16 vCPUs (AMD EPYC, Intel Xeon).", "levels of the glass in our DFT code, once with HSE06 and twice with dielectric-dependent PBE0, 6 runs (99 atoms): 197 to 767 s each on 16 vCPUs (AMD EPYC, Intel Xeon).", "melt and quench of the film with PET-MAD, 16 runs (133 atoms): 1,903 to 3,085 s each on 4 vCPUs (AMD EPYC).", "relaxation of the sheet on the film with PET-MAD and D3, 16 runs (169 atoms): 377 to 664 s each on 4 vCPUs (AMD EPYC).", "r²SCAN+rVV10 relaxation of the stack in our DFT code, 16 runs (169 atoms): 89 to 166 s each on 16 vCPUs (AMD EPYC, Intel Xeon)."]}